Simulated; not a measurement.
{"formula": "NbGe", "space_group": "Cmcm", "property": "relaxed structure and formation energy", "method": {"name": "r²SCAN", "program": "dft", "known_error": "On alloys and other crystals with few anions or none in our tests, it missed measured formation enthalpies by 0.05 eV per atom and volumes by 1.5% on average. Its competing phases and elements may have used any of our builds. Put on one zero, their energies agreed within 0.13 meV per atom in nine of ten, but about one magnetic run in fifty ended in another state."}, "notes": ["A learned potential took the relaxation's first steps, and DFT finished it. No distortion of lower symmetry was looked for, except any that an order of spins or orbitals brings, so the crystal may be unstable against one.", "The hull is built from a list of measured and predicted phases of these elements, in the same method. Most of those were relaxed by a learned potential and then loosely by DFT, which in a few left the potential's cell as it was.", "In our tests the cohesive energies of 22 transition metals missed by 0.4 eV per atom on average, and a compound carries its elements' errors in proportion.", "The states at the Fermi level are averaged over about 0.1 eV.", "A label such as Nb1 counts that element's sites, in the structure's order.", "The formation energy is relative to bcc Nb and diamond Ge."], "values": {"formation_energy_eV_per_atom": -0.384, "energy_above_hull_meV_per_atom": 74, "cohesive_energy_eV_per_atom": 5.54, "band_gap_eV": 0.0, "states_at_fermi_level_per_eV_per_atom": 0.41, "unenhanced_sommerfeld_coefficient_mJ_per_K2_per_mol_of_atoms": 0.96, "density_g_per_cm3": 7.94, "volume_Å3_per_atom": 17.3, "magnetic_order": "none", "dimensions_of_bonding": 3, "is_polar": false, "nearest_neighbours_Å": {"Nb–Ge": 2.63}, "neighbours": {"Nb1": "5 Ge (4 at 2.63 and 1 at 2.76 Å) and 8 Nb (4 at 3.05, 2 at 3.42 and 2 at 3.47 Å)", "Nb2": "7 Ge at 2.66 to 2.84 Å and 7 Nb at 3.05 to 3.57 Å", "Ge1": "7 Nb (2 at 2.63, 4 at 2.66 and 1 at 2.76 Å)", "Ge2": "6 Nb at 2.63 to 2.84 Å and 3 Ge (2 at 2.80 and 1 at 3.08 Å)"}, "lowest_mixture_of_other_formulas": [{"formula": "Nb5Ge3", "space_group": "I4/mcm", "share_of_atoms": 0.571, "formation_energy_eV_per_atom": -0.555, "structure_is_from": "Alexandria"}, {"formula": "NbGe2", "space_group": "P6_222", "share_of_atoms": 0.429, "formation_energy_eV_per_atom": -0.329, "structure_is_from": "the Materials Project"}], "energy_above_that_mixture_meV_per_atom": 74}, "structure": {"cell": {"a": 3.419, "b": 9.53, "c": 12.744}, "sites": [["Nb", "4c", 0, 0.1221, 0.25], ["Nb", "8f", 0, 0.4351, 0.1101], ["Ge", "4c", 0, 0.8324, 0.25], ["Ge", "8f", 0, 0.1501, 0.0445]], "relaxed_in": "r²SCAN", "before_relaxation": {"source": "a calculated one from the Alexandria database", "space_group": "Cmcm", "cell": {"a": 3.426, "b": 9.593, "c": 12.83}, "sites": [["Nb", "4c", 0, 0.1198, 0.25], ["Nb", "8f", 0, 0.4347, 0.1103], ["Ge", "4c", 0, 0.8304, 0.25], ["Ge", "8f", 0, 0.1494, 0.045]]}}, "notes_on_the_results": {"notes": ["Another structure of this formula, one from Alexandria in space group P2_13, lies 5 meV per atom below the crystal. That structure has a formation energy of −0.389 eV per atom and 17.0 Å³ per atom, and is listed with 8 atoms in its primitive cell. On its own mesh of k-points, that structure's gap is zero in r²SCAN.", "No lower state came from starting with parallel spins."]}, "run_times": {"relaxation_and_ground_state": ["The learned potential PET-MAD, first guess at the structure, which DFT may not use (12 atoms): 15 s on 4 vCPUs (AMD EPYC).", "r²SCAN single point, 4 runs (12 atoms): from 14 s (160 k-points, light settings) to 21 s (160 k-points, spin-polarised, light settings) on 4 vCPUs (AMD EPYC), summing to 70 s.", "r²SCAN single point (12 atoms, 480 k-points): 9 s on 16 vCPUs (AMD EPYC).", "r²SCAN relaxation, 2 runs (12 atoms): 16 s (480 k-points, 5 steps) and 20 s (192 k-points, 8 steps) on 16 vCPUs (AMD EPYC).", "r²SCAN single point with band energies (12 atoms, 240 k-points, bands at 223 k-points): 16 s on 16 vCPUs (AMD EPYC).", "Together these used 22 vCPU-minutes."]}}